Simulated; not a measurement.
{"formula": "CuSO3", "space_group": "C2/m", "property": "magnetic ground state among collinear orders", "method": {"name": "r²SCAN+rVV10", "program": "dft", "known_error": "On insulators without a U in our tests, it told rightly whether a magnet has a net moment or is an antiferromagnet in 124 of 135, missed measured ordered moments by 0.4 μB on average, and gave an order to 9 of 22 that really have none. Its competing phases and elements may have used any of our builds. Put on one zero, their energies agreed within 0.13 meV per atom in nine of ten, but about one magnetic run in fifty ended in another state."}, "notes": ["The moments are spins alone, and a site's is that within a sphere whose radius is about 0.4 of its atom's shortest bond.", "A label such as O1 counts that element's sites, in the structure's order.", "r²SCAN binds monovalent Cu in oxides too weakly against divalent Cu and the metal, by about 0.1 eV for each Cu atom in our test against measurement. So it makes Cu₂O unstable against CuO and Cu, though the real one is stable.", "Without a U, the gap in r²SCAN+rVV10 of a compound with moments on an open d shell can be several times too narrow."], "caution": "Some of these results are doubtful; see the notes after them.", "values": {"magnetic_order": "antiferromagnetic", "kind_of_order_is_decided_in_this_method": true, "net_moment_μB_per_formula_unit": 0.0, "site_moments_μB": {"Cu": [0.61, -0.61], "O1": [0.1, -0.1], "O2": [0.05, -0.05]}, "list_of_orders": [{"order": "the ground state's order (spins opposed in all of the Cu–Cu pairs at 3.16 Å, none at 3.49 Å and all at 5.98 Å)", "energy_meV_per_magnetic_atom": -29}, {"order": "spins opposed in all of the Cu–Cu pairs at 3.16 Å, none at 3.49 Å and none at 5.98 Å", "energy_meV_per_magnetic_atom": -29}, {"order": "spins opposed in half of the Cu–Cu pairs at 3.16 Å, none at 3.49 Å and half at 5.98 Å", "energy_meV_per_magnetic_atom": -15.2}, {"order": "spins opposed in all of the Cu–Cu pairs at 3.16 Å, all at 3.49 Å and all at 5.98 Å", "energy_meV_per_magnetic_atom": -13.5}, {"order": "parallel spins", "energy_meV_per_magnetic_atom": 0}]}, "structure": {"cell": {"a": 6.295, "b": 6.989, "c": 6.682, "beta": 116.52}, "sites": [["Cu", "4e", 0.25, 0.25, 0], ["S", "4i", 0.1776, 0, 0.3293], ["O", "4i", 0.2676, 0, 0.1384], ["O", "8j", 0.0236, 0.1781, 0.2715]], "relaxed_in": "r²SCAN+rVV10", "starting_structure": "a calculated one from the Alexandria database"}, "ground_state": {"method": "r²SCAN+rVV10", "program": "dft", "energy_above_hull_meV_per_atom": 148}, "notes_on_the_results": {"notes": ["By their coarse meshes of k-points, the list's energies can be several meV off.", "Another structure of this formula, one built by analogy in space group Pnma, lies 21 meV per atom below the crystal.", "Spins are opposed in all of the Cu–Cu pairs at 3.15 Å and in none at 3.49 Å. The spins form alternating (100) layers, 2.8 Å apart.", "This is the lowest state found from 16 collinear starts. The list's distances and energies, per Cu, are from rougher runs with fewer k-points, on the structure relaxed from parallel spins. With the two compared states relaxed and with the full k-points, this state lies 30 meV per Cu below parallel spins. The list leaves out further states, from −12.8 up."]}}